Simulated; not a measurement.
{"formula": "CsCu2Br3", "space_group": "Cmcm", "property": "infrared spectrum", "method": {"name": "r²SCAN+rVV10, from the harmonic vibrations at Γ and the Born charges, with the response to a field in r²SCAN", "program": "dft", "known_error": "In our tests of r²SCAN on 200 measured infrared and Raman lines of 41 crystals, half of the frequencies were within 1.6% and nine in ten within 7%, soft ones worst, but no intensity was compared with a measurement."}, "notes": ["By symmetry, the optical modes are 5Ag + 6B1g + 3B2g + 4B3g, seen in Raman spectra alone; 4B1u + 5B2u + 4B3u, seen in infrared spectra alone; and 2Au, seen in neither.", "Only a few kinds of bond are examined in naming a mode's motion, so it may also stretch others.", "The lines are at their harmonic, transverse frequencies, and a negative one is imaginary. Stability away from Γ wasn't calculated. Intensities are areas, averaged over directions and for a mole of the formula as it's written. A relative one has the largest as 100, and is null where symmetry forbids the line. Brackets give the direction of the field that is absorbed. Only the main shares of the kinetic energy are given.", "The remaining notes are on the crystal's structure and ground state.", "r²SCAN binds monovalent Cu in halides too weakly against divalent Cu and the metal, by 0.3 to 0.5 eV for each Cu atom in our tests against measurement. So it makes the real CuCl, CuBr and CuI unstable, and halides with less Cu too stable.", "r²SCAN+rVV10 puts Cu's and Ag's filled d levels too high, so such a compound's gap is typically 1 to 2 eV too narrow, and can close."], "caution": "The crystal's structure or ground state is in some doubt; see the notes after the results.", "structure": {"cell": {"a": 9.556, "b": 12.222, "c": 5.733}, "sites": [["Cs", "4c", 0, 0.1679, 0.25], ["Cu", "8e", 0.365, 0, 0], ["Br", "4c", 0, 0.6316, 0.25], ["Br", "8g", 0.2201, 0.8839, 0.25]], "relaxed_in": "r²SCAN+rVV10", "starting_structure": "a measured one from the Crystallography Open Database"}, "values": {"infrared_active_lines": 13, "strongest_line_cm-1": null, "as_calculated_for_the_unstable_structure": {"strongest_line_cm-1": 105, "its_intensity_km_per_mol": 89.6, "total_intensity_km_per_mol": 262, "highest_polar_longitudinal_frequency_cm-1": 194, "lines": [{"frequency_cm-1": -40, "symmetry": "B1g", "relative_intensity": null, "raman_active": true, "kinetic_energy": "Cu 67%, Br 32%"}, {"frequency_cm-1": -37, "symmetry": "B2u (∥ b)", "relative_intensity": 0, "raman_active": false, "kinetic_energy": "Cu 63%, Br 37%"}, {"frequency_cm-1": 13, "symmetry": "B1g", "relative_intensity": null, "raman_active": true, "kinetic_energy": "Br 61%, Cu 30%"}, {"frequency_cm-1": 39, "symmetry": "Ag", "relative_intensity": null, "raman_active": true, "kinetic_energy": "Cs 87%"}, {"frequency_cm-1": 45, "symmetry": "B2u (∥ b)", "relative_intensity": 18, "raman_active": false, "kinetic_energy": "Cs 71%, Br 16%"}, {"frequency_cm-1": 47, "symmetry": "B3u (∥ a)", "relative_intensity": 0, "raman_active": false, "kinetic_energy": "Br 38%, Cs 31%, Cu 31%"}, {"frequency_cm-1": 50, "symmetry": "B1u (∥ c)", "relative_intensity": 2, "raman_active": false, "kinetic_energy": "Cu 65%, Br 27%"}, {"frequency_cm-1": 50, "symmetry": "B1g", "relative_intensity": null, "raman_active": true, "kinetic_energy": "Br 52%, Cs 39%"}, {"frequency_cm-1": 58, "symmetry": "B2u (∥ b)", "relative_intensity": 8, "raman_active": false, "kinetic_energy": "Br 88%"}, {"frequency_cm-1": 58, "symmetry": "B2g", "relative_intensity": null, "raman_active": true, "kinetic_energy": "Cu 57%, Br 43%"}, {"frequency_cm-1": 58, "symmetry": "Au", "relative_intensity": null, "raman_active": false, "kinetic_energy": "Cu 83%, Br 17%"}, {"frequency_cm-1": 58, "symmetry": "B3g", "relative_intensity": null, "raman_active": true, "kinetic_energy": "Cs 87%"}, {"frequency_cm-1": 60, "symmetry": "B1g", "relative_intensity": null, "raman_active": true, "kinetic_energy": "Cs 50%, Br 29%, Cu 21%"}, {"frequency_cm-1": 64, "symmetry": "B3u (∥ a)", "relative_intensity": 46, "raman_active": false, "kinetic_energy": "Br 57%, Cs 41%"}, {"frequency_cm-1": 64, "symmetry": "B2g", "relative_intensity": null, "raman_active": true, "kinetic_energy": "Cu 91%", "motion": "stretches Cu–Br"}, {"frequency_cm-1": 68, "symmetry": "Ag", "relative_intensity": null, "raman_active": true, "kinetic_energy": "Br 82%"}, {"frequency_cm-1": 73, "symmetry": "B1u (∥ c)", "relative_intensity": 9, "raman_active": false, "kinetic_energy": "Cs 61%, Cu 26%"}, {"frequency_cm-1": 78, "symmetry": "Ag", "relative_intensity": null, "raman_active": true, "kinetic_energy": "Br 59%, Cu 36%"}, {"frequency_cm-1": 83, "symmetry": "B3g", "relative_intensity": null, "raman_active": true, "kinetic_energy": "Br 53%, Cu 37%"}, {"frequency_cm-1": 104, "symmetry": "B3u (∥ a)", "relative_intensity": 16, "raman_active": false, "kinetic_energy": "Br 68%, Cu 31%", "motion": "stretches Cu–Br"}, {"frequency_cm-1": 105, "symmetry": "B1u (∥ c)", "relative_intensity": 100, "raman_active": false, "kinetic_energy": "Br 53%, Cu 43%", "motion": "stretches Cu–Br"}, {"frequency_cm-1": 133, "symmetry": "B1g", "relative_intensity": null, "raman_active": true, "kinetic_energy": "Br 68%, Cu 32%", "motion": "stretches Cu–Br"}, {"frequency_cm-1": 137, "symmetry": "Au", "relative_intensity": null, "raman_active": false, "kinetic_energy": "Br 83%, Cu 17%", "motion": "stretches Cu–Br"}, {"frequency_cm-1": 137, "symmetry": "B2g", "relative_intensity": null, "raman_active": true, "kinetic_energy": "Cu 52%, Br 48%", "motion": "stretches Cu–Br"}, {"frequency_cm-1": 143, "symmetry": "B3g", "relative_intensity": null, "raman_active": true, "kinetic_energy": "Br 89%", "motion": "stretches Cu–Br"}, {"frequency_cm-1": 146, "symmetry": "B3g", "relative_intensity": null, "raman_active": true, "kinetic_energy": "Cu 50%, Br 48%", "motion": "stretches Cu–Br"}, {"frequency_cm-1": 148, "symmetry": "B1u (∥ c)", "relative_intensity": 10, "raman_active": false, "kinetic_energy": "Br 58%, Cu 41%", "motion": "stretches Cu–Br"}, {"frequency_cm-1": 158, "symmetry": "B2u (∥ b)", "relative_intensity": 47, "raman_active": false, "kinetic_energy": "Cu 51%, Br 49%", "motion": "stretches Cu–Br"}, {"frequency_cm-1": 163, "symmetry": "Ag", "relative_intensity": null, "raman_active": true, "kinetic_energy": "Br 89%", "motion": "stretches Cu–Br"}, {"frequency_cm-1": 166, "symmetry": "B3u (∥ a)", "relative_intensity": 26, "raman_active": false, "kinetic_energy": "Br 89%", "motion": "stretches Cu–Br"}, {"frequency_cm-1": 173, "symmetry": "Ag", "relative_intensity": null, "raman_active": true, "kinetic_energy": "Br 58%, Cu 42%", "motion": "stretches Cu–Br"}, {"frequency_cm-1": 183, "symmetry": "B1g", "relative_intensity": null, "raman_active": true, "kinetic_energy": "Br 57%, Cu 43%", "motion": "stretches Cu–Br"}, {"frequency_cm-1": 191, "symmetry": "B2u (∥ b)", "relative_intensity": 8, "raman_active": false, "kinetic_energy": "Br 63%, Cu 37%", "motion": "stretches Cu–Br"}]}}, "ground_state": {"method": "r²SCAN+rVV10", "program": "dft", "energy_above_hull_meV_per_atom": 1, "magnetic_order": "none"}, "notes_on_the_results": {"notes": ["No line or strength counts as a value, since the structure is unstable.", "The Born charges, as means over directions and each element's atoms, are 1.42 for Cs, 0.93 for Cu and −1.09 for Br. A line's dipole needn't follow from the mean Born charges, since their principal values run from −1.36 to −0.79 for Br.", "An imaginary frequency means that in r²SCAN+rVV10 the crystal would distort along that vibration. Moving the atoms along the vibration at 40i cm⁻¹ would lower the space group to P2_1/m.", "The remaining notes are on the crystal's structure and ground state.", "Its volume ends 5% smaller than in the measured structure from which it began, which is beyond the usual error."]}, "run_times": {"this_property": ["r²SCAN+rVV10 finite-difference Γ-point phonons with their ground state (12 atoms, 54 k-points): 56 s on 16 vCPUs (AMD EPYC).", "r²SCAN DFPT permittivity and Born charges with their ground state (12 atoms, 54 k-points, further k-points of its own for the field's response): 20 s on 16 vCPUs (AMD EPYC).", "Together these used 20 vCPU-minutes."]}}